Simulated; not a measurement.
{"formula": "CsSrLaBr6", "space_group": "P-31c", "property": "spin–orbit splittings at the band edges", "method": {"name": "r²SCAN with spin–orbit coupling", "program": "dft", "known_error": "In our tests on 11 semiconductors with no atom heavier than tellurium, r²SCAN's split-off energies were typically 5% under the measured ones (in Carrier and Wei, arXiv:cond-mat/0403409), while its gaps are usually too narrow, and its spin splittings have had only one test against measurement (Sakano et al., arXiv:1205.3005)."}, "notes": ["The bands, and so the gap, were made self-consistent with spin–orbit coupling, with no atom moved.", "The crystal has an inversion, which with time reversal keeps every level twofold, so no band's spins are split.", "The remaining notes are on the crystal's structure and ground state.", "The gap of a halide in r²SCAN+rVV10 is typically 25 to 35% too narrow, by our tests."], "values": {"r²SCAN_gap_without_the_coupling_eV": 4.6, "r²SCAN_gap_with_the_coupling_eV": 4.43, "valence_top_at": "Γ", "conduction_bottom_at": "Γ", "valence_spin_splitting_meV": 0, "valence_spin_splitting_coefficient_α_eV_Å": 0, "conduction_spin_splitting_meV": 0, "conduction_spin_splitting_coefficient_α_eV_Å": 0}, "structure": {"cell": {"a": 7.881, "c": 14.411}, "sites": [["Cs", "2b", 0, 0, 0], ["Sr", "2c", "1/3", "2/3", 0.25], ["La", "2d", "2/3", "1/3", 0.25], ["Br", "12i", 0.0085, 0.389, 0.6309]], "relaxed_in": "r²SCAN+rVV10", "starting_structure": "a calculated one from the Alexandria database"}, "ground_state": {"method": "r²SCAN+rVV10", "program": "dft", "energy_above_hull_meV_per_atom": 79, "magnetic_order": "none"}, "notes_on_the_results": {"notes": ["Without the coupling, neither edge is a threefold level that lies clear of the other bands, so no split-off energy is given."]}, "run_times": {"this_property": ["r²SCAN single point, 2 runs (18 atoms): 18 s (18 k-points) and 28 s (75 k-points) on 4 vCPUs (Intel Xeon).", "r²SCAN single point with band energies, 2 runs (18 atoms, 18 k-points): 11 s (bands at 30 k-points) and 15 s (bands at 31 k-points) on 16 vCPUs (Intel Xeon).", "r²SCAN+SOC single point with band energies (18 atoms, 18 k-points, with a search for the band edges over many further k-points): 27 s on 16 vCPUs (Intel Xeon).", "Together these used 17 vCPU-minutes."]}}